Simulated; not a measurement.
{"formula": "Y3Si5", "space_group": "Fdd2", "property": "surface energy and work function", "of": {"face": "(1 3 0)", "termination": "Si, with Y6Si8 at 0.18 Å beneath it as cut"}, "method": {"name": "r²SCAN on a slab", "program": "dft", "known_error": "In our r²SCAN tests, work functions were 0.2 eV too low on average and up to 0.7 (37 faces of 16 crystals), and five elements' mean surface energies within 21% of measurement; compounds' are untested."}, "notes": ["The surface stress is rough: in our test on one face of a metal, it went from 0.8 to 1.9 N/m with the mesh and the thickness.", "The cut breaks 31.0 Y–Si (2.93 to 3.21 Å) and 2.5 Si–Si (2.39 to 2.42 Å) bonds per nm², for the two new faces together.", "The slab is bare and stoichiometric. A learned potential (PET-OMat) chose its cut and starting positions, from which r²SCAN relaxed it. A reconstruction may have been missed, and no other thickness was tried."], "caution": "The crystal's structure or ground state is in some doubt; see the notes after the results.", "structure": {"cell": {"a": 5.658, "b": 16.945, "c": 13.466}, "sites": [["Y", "8a", 0, 0, 0], ["Y", "16b", -0.0002, 0.1687, 0.5046], ["Si", "8a", 0, 0, 0.4362], ["Si", "16b", 0.0135, 0.3358, 0.5867], ["Si", "16b", 0.0224, 0.1738, 0.9117]], "relaxed_in": "r²SCAN", "starting_structure": "a calculated one from the Alexandria database", "slab": {"atoms": 96, "thickness_A": 12.0, "surface_cell": {"a": 11.99, "b": 13.47, "gamma": 90.0}}}, "values": {"surface_energy_J_per_m2": 1.42, "work_function_eV": 3.87, "tensile_surface_stress_averaged_over_directions_N_per_m": 0.4, "outer_atoms_move_out_from_slab_middle_A": {"Si": -0.06}}, "ground_state": {"method": "r²SCAN", "program": "dft", "energy_above_hull_meV_per_atom": 7, "magnetic_order": "none"}, "notes_on_the_results": {"notes": ["The remaining notes are on the crystal's structure and ground state.", "The crystal lies 7 meV per atom above another structure of this formula, one from our own calculations in space group P-62c."]}, "run_times": {"this_property": ["The learned potential PET-OMat, first guess at the structure, which DFT may not use (16 atoms): 8 s on 4 vCPUs (Intel Xeon).", "The learned potential PET-OMat, screening and relaxations of candidate slabs, 3 runs (at most 112 atoms): from 41 s (1 face) to 4.0 min (16 faces) on 16 vCPUs (AMD EPYC), summing to 5.5 min.", "r²SCAN relaxation in a fixed cell, 3 runs (cell with vacuum): from 45 s (32 atoms, 35 k-points, 5 steps) to 3.0 min (96 atoms, 12 k-points, 7 steps) on 16 vCPUs (AMD EPYC), summing to 5.2 min.", "r²SCAN single point, 4 runs: from 53 s (32 atoms, 70 k-points, cell with vacuum) to 2.1 min (96 atoms, 25 k-points, cell with vacuum) on 16 vCPUs (AMD EPYC), summing to 5.4 min.", "r²SCAN single point (16 atoms, 700 k-points): 88 s on 4 vCPUs (Intel Xeon 6975P-C).", "r²SCAN single point (16 atoms, 750 k-points): 5 s on one H100 GPU.", "Together these used 4.4 vCPU-hours and 5 s of an H100.", "These runs were for 3 cuts of its faces together."]}}